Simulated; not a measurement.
{"formula": "La2Be2O5", "space_group": "C2/c", "property": "Seebeck coefficient against doping and temperature", "of": {"carriers": "electrons"}, "method": {"name": "Boltzmann equation at a constant relaxation time, on HSE06's bands with spin–orbit coupling, as our own script fitted them to its levels and r²SCAN's", "program": "The DFT code and BoltzTraP2 26.3.1", "known_error": "In our only tests with gaps over 1 eV in r²SCAN, on three oxides and TiCoSb, whose gaps reach 2.2 eV, it fell short of all 14 measured coefficients, typically by a third."}, "notes": ["BoltzTraP2 interpolated the bands from 269 k-points that symmetry leaves distinct, and misses further points near the edges by about 1 meV.", "Each mass is that of one parabolic band with as many electrons and the same conductivity or Seebeck coefficient.", "The values without an axis are for grains of all orientations side by side. In so low a symmetry the axes are the conductivity's principal ones, which are found anew at each doping and temperature.", "While one sign of carrier conducts, the coefficient depends on how the relaxation time changes with energy, and not on its length. The second set of values has scattering in proportion to the density of states, which in doped crystals missed measurements by more, nearly always falling short, and sometimes had the wrong sign.", "The highest power factor is sought among the dopings of 10¹⁷ to 10²¹ per cm³ that give the coefficient the carriers' own sign, and leave the Fermi level within 0.5 eV of the gap.", "Doping only moves the Fermi level in the static crystal's bands, which is crude at 10²¹ per cm³. Phonon drag and polarons are left out, and whether the crystal can be so doped or so heated isn't calculated.", "The remaining notes are on the crystal's structure and ground state.", "The gap in r²SCAN is typically 20 to 30% too narrow, by our tests."], "structure": {"cell": {"a": 7.533, "b": 7.35, "c": 7.432, "beta": 91.55}, "sites": [["La", "8f", 0.2369, 0.4646, 0.6957], ["Be", "8f", 0.0306, 0.2175, 0.9696], ["O", "4a", 0, 0, 0], ["O", "4c", 0.25, 0.25, 0], ["O", "4e", 0, 0.7492, 0.25], ["O", "8f", 0.0982, 0.3434, 0.4167]], "relaxed_in": "r²SCAN", "starting_structure": "a calculated one from the Materials Project"}, "values": {"net_doping_per_cm3": [1e+18, 1e+19, 1e+20, 1e+21], "seebeck_coefficient_microvolt_per_K": {"300 K": [-654, -456, -262, -91], "600 K": [-729, -531, -333, -141], "900 K": [-762, -563, -365, -167]}, "seebeck_coefficient_with_scattering_by_density_of_states_microvolt_per_K": {"300 K": [-591, -394, -207, -68], "600 K": [-690, -492, -296, -118], "900 K": [-734, -536, -339, -148]}, "seebeck_coefficient_by_axis_microvolt_per_K": {"best conducting": {"300 K": [-651, -453, -260, -87], "600 K": [-723, -525, -327, -135], "900 K": [-754, -556, -358, -161]}, "second": {"300 K": [-668, -470, -276, -101], "600 K": [-745, -547, -349, -154], "900 K": [-775, -576, -378, -176]}, "third": {"300 K": [-634, -436, -244, -86], "600 K": [-717, -519, -322, -134], "900 K": [-757, -559, -361, -167]}}, "conductivity_over_relaxation_time_1e18_per_ohm_m_s": {"300 K": [0.02, 0.2, 1.9, 18], "600 K": [0.017, 0.17, 1.7, 16], "900 K": [0.015, 0.15, 1.5, 14]}, "conductivity_over_relaxation_time_by_axis_1e18_per_ohm_m_s": {"best conducting": {"300 K": [0.035, 0.35, 3.4, 30], "600 K": [0.03, 0.3, 2.9, 26], "900 K": [0.025, 0.25, 2.5, 22]}, "second": {"300 K": [0.016, 0.16, 1.6, 17], "600 K": [0.016, 0.16, 1.6, 16], "900 K": [0.015, 0.15, 1.5, 14]}, "third": {"300 K": [0.0079, 0.078, 0.75, 5.9], "600 K": [0.0061, 0.061, 0.6, 5.2], "900 K": [0.0051, 0.051, 0.51, 4.6]}}, "fermi_level_above_the_conduction_band_bottom_eV": {"300 K": [-0.13, -0.07, -0.01, 0.1], "600 K": [-0.32, -0.2, -0.08, 0.07], "900 K": [-0.52, -0.35, -0.17, 0.04]}, "conductivity_mass_in_electron_masses": {"300 K": [1.4, 1.4, 1.5, 1.6], "600 K": [1.6, 1.6, 1.6, 1.8], "900 K": [1.9, 1.9, 1.9, 2.0]}, "seebeck_mass_in_electron_masses": {"300 K": [3.5, 3.5, 3.5, 3.2], "600 K": [3.1, 3.1, 3.1, 2.8], "900 K": [2.7, 2.7, 2.6, 2.4]}, "highest_power_factor_over_relaxation_time_1e10_W_per_m_K2_s": {"300 K": 18, "600 K": 33, "900 K": 39}, "doping_at_that_power_factor_per_cm3": {"300 K": 4e+20, "600 K": 7e+20, "900 K": 8e+20}, "seebeck_coefficient_at_that_power_factor_microvolt_per_K": {"300 K": -152, "600 K": -176, "900 K": -187}, "gap_of_these_bands_eV": 5.67}, "ground_state": {"method": "r²SCAN", "program": "dft", "energy_above_hull_meV_per_atom": 10, "magnetic_order": "none"}, "notes_on_the_results": {"notes": ["The bands are r²SCAN's, corrected by a fit to HSE06's own levels at 54 k-points. Near the edges the fit misses a point that is left out of it by about 8 meV, on average.", "The bands have a gap of 5.67 eV, against a gap of 4.45 eV in r²SCAN with spin–orbit coupling. HSE06 places f bands only roughly, so these results would be unreliable if the narrow f bands of La lay near a band edge, which this calculation doesn't tell.", "Within 0.3 eV of their bottom, the conduction bands have minima at the zone-boundary point k = (0.5, 0.5, 0) (2 valleys) and at Γ (one valley, 0.03 eV higher). Here k is in the reciprocal axes of the conventional cell. Valleys with a barrier of under 15 meV between them count as one."]}, "run_times": {"this_property": ["r²SCAN+SOC single point with band energies, 5 runs (18 atoms, 45 k-points): from 16 s (bands at 12 k-points) to 53 s (bands at 88 k-points) on 16 vCPUs, summing to 3.0 min.", "Gaussian-process model of a hybrid's correction to the bands, 4 runs: 1 to 2 s each on 4 vCPUs (AMD EPYC), summing to 7 s.", "HSE06+SOC single point with band energies, 3 runs (18 atoms, 30 k-points, light settings): from 2.8 min (bands at 12 k-points) to 4.1 min (bands at 18 k-points) on 16 vCPUs (Intel Xeon), summing to 9.8 min.", "BoltzTraP2, band interpolation and Boltzmann transport (18 atoms, 13 bands, 269 irreducible k-points): 5 s on 4 vCPUs (AMD EPYC).", "BoltzTraP2, band interpolation and search for valleys (18 atoms, 13 bands, 269 irreducible k-points): 2 s on 4 vCPUs (AMD EPYC).", "Together these used 3.4 vCPU-hours."]}}